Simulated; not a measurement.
{"formula": "AlGeP", "space_group": "P3m1", "property": "point defect", "of": {"defect": "O on P's site", "site": ["P", "1c", "2/3", "1/3", 0.4067]}, "method": {"name": "r²SCAN supercell at one k-point, searched from several starting structures in PBEsol, corrected for its size, and set against HSE06's band edges", "program": "VASP 6.6.1, with our DFT code for the band edges and the permittivity, and pydefect 0.10.1 for the correction"}, "notes": ["Only the nearest neighbours are listed, so longer bonds may be left out."], "caution": "Some of these results are doubtful; see the notes after them.", "values": {"host_band_gap_eV": 1.29, "stable_charges": [0, -1], "transition_levels": [{"charges": "0/-1", "above_valence_band_eV": 0.47, "below_conduction_band_eV": 0.82}], "formation_energy_with_fermi_level_at_valence_band_top_eV": {"+1": 2.7, "0": 2.56, "-1": 3.03}, "formation_energy_with_fermi_level_in_mid_gap_eV": 2.38, "growth_for_these_energies": {"favours_the_defect": "most", "chemical_potentials_from_elements_at_0_K_eV": {"O": -5.51, "P": -1.49}, "in_equilibrium_with": ["the phases into which the crystal would decompose, in its place", "elemental Al", "solid AlP from the Materials Project", "solid Al₂O₃ from the Materials Project"]}, "unpaired_electrons": {"0": 1, "-1": 0}, "capture_of_a_carrier": {"charge_before": 0, "captures": "electron", "zero_phonon_line_eV": 0.82, "relaxation_energy_eV": 0.36, "mean_phonon_energy_meV": 23, "huang_rhys_factor": 15.6, "classical_barrier_to_nonradiative_capture_eV": 0.15, "emission_peak_if_radiative_eV": 0.47, "emission_width_at_300_K_eV": 0.33}}, "structure": {"cell": {"a": 3.92, "c": 9.641}, "sites": [["Al", "1a", 0, 0, 0], ["Al", "1b", "1/3", "2/3", 0.3268], ["Ge", "1a", 0, 0, 0.7411], ["Ge", "1c", "2/3", "1/3", 0.6521], ["P", "1b", "1/3", "2/3", 0.0816], ["P", "1c", "2/3", "1/3", 0.4067]], "relaxed_in": "r²SCAN", "starting_structure": "a calculated one from the Alexandria database"}, "ground_state": {"method": "r²SCAN", "program": "our DFT code", "energy_above_hull_meV_per_atom": 63, "magnetic_order": "none"}, "notes_on_the_results": {"notes": ["Charges from +1 to −1 were calculated, in a supercell of 54 atoms whose images lie 11.8 Å apart. There, at one mean-value k-point, away from Γ, VASP relaxed 13 defect structures with PBEsol, and then, with r²SCAN, the best at each charge that the defect held. A relaxation stops, often at its first step in the second functional, once it is predicted to gain under 4 meV more in the first or 8 meV in the second, and that gain is counted. One that runs out of steps may have up to 50 meV left. The size correction (after Kumagai and Oba) uses a static permittivity of 11.3 to 11.4 by axis. Of two sites it is on the one that is lowest at a charge of +1, by 0.13 eV in PBEsol. Its other charges were started only there, and on another site its levels may differ.", "Aligned by the mean electrostatic potential, HSE06's valence-band top lies 0.21 eV below r²SCAN's, and its conduction-band bottom 0.08 eV above r²SCAN's, whose gap is 1.00 eV with the supercell's settings. Unless it is said below, a deep level stays put while those edges move, so its depth changes by that edge's shift.", "No positive state was found to be stable in the gap (though the crossing (+1/0) lies only 0.14 eV inside the valence band).", "At a charge of 0, with one unpaired electron and 50% of the atoms' spin on one Ge, it has 3 Al at 1.93 Å, where P had 1 Ge at 2.37 Å and 3 Al at 2.39 Å (of which 1 Ge is now 3.10 Å away), and lies 0.6 Å off the site. At a charge of −1, it has 3 Al at 1.86 to 2.02 Å, where P had 1 Ge at 2.37 Å and 3 Al at 2.39 Å (of which 1 Ge is now 2.96 Å away), and lies 0.8 Å off the site.", "At a charge of +1 it or the atoms near it can rearrange, but the best such structure that was found misses being stable by 0.14 eV where it comes nearest: it has 2 Al at 1.87 Å and 1 Ge at 2.22 Å, where P had 1 Ge at 2.37 Å and 3 Al at 2.39 Å (of which 1 Al is now 3.43 Å away), and lies 0.5 Å off the site.", "These energies put the crystal 63 meV per atom above its competing phases of other formulas, so it is taken as level with them, which narrows the chemical potentials' range or fixes them.", "At a charge of 0 the defect can capture an electron from the conduction-band bottom, which frees 0.82 eV. The atoms then move, by 6.9 amu^½ Å in mass-weighted distance, and give 0.36 eV to phonons, so the emission peaks at 0.47 eV. By the forces that set off that motion, the phonons' mean energy is 23 meV, and so the Huang–Rhys factor is 16. That makes the band 0.21 eV wide at half its height in the cold, and 0.33 eV at 300 K. The two states' parabolas cross 0.15 eV up, which is the classical barrier to capture without light. Any error in HSE06's gap passes into these energies. Stiff modes rule the phonons' mean energy, so the Huang–Rhys factor is a lower bound. In our tests in GaN, this method's emission peaks were 0.15 to 0.9 eV too low.", "O₂ is taken as no richer than at 1000 K and 1 bar, and all else is at 0 K. No growth is in equilibrium with so unstable a crystal. Its own atoms' chemical potentials are on average 0.06 eV higher than those that are used, and one element's may be many times that, which would shift the formation energies, but not the levels.", "The remaining notes are on the crystal's structure and ground state.", "At its size, the gap in r²SCAN is typically 20 to 40% too narrow, by our tests, and can be under half the real one."], "on_the_method": {"known_error": "Twenty donors' levels were 0.15 eV from measured ones on average, but the seven deeper than 0.1 eV were 0.4 off and the worst 1.4; formation energies were 0.5 eV off for Schottky and Frenkel pairs, nearly all in halides, and a like calculation of neutral oxygen vacancies was 0.8 eV off."}}, "run_times": {"this_property": ["Our DFT code, r²SCAN single point (6 atoms, 72 k-points): 6 s on 4 vCPUs (AMD EPYC).", "Our DFT code, HSE06 single point (6 atoms, 144 k-points): 27 s on 16 vCPUs (AMD EPYC).", "Our DFT code, r²SCAN single point with band energies (6 atoms, 144 k-points, bands at 4 k-points): 5 s on 4 vCPUs (AMD EPYC).", "Our DFT code, r²SCAN DFPT Γ-point phonons, permittivity and Born charges with their ground state (6 atoms, 243 k-points, 1,125-point k-mesh for the density and further k-points of its own for the field's response): 39 s on 16 vCPUs (AMD EPYC).", "pydefect, finite-size charge corrections, 13 runs: 2 to 4 s each on 4 vCPUs, summing to 34 s.", "Its runs, timed or not, include those on the perfect crystal, and any on an element, but not those behind its hull of competing phases."]}}